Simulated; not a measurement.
{"formula": "SrLa2Se4", "space_group": "I-42d", "property": "Bader charges", "method": {"name": "r²SCAN+rVV10, with Bader's analysis of the density", "program": "our DFT code", "known_error": "In our tests on over 100 crystals, our DFT code's and VASP's mean charges of an element differed by 0.01 e in the median, and by about 0.3 e at most, in perchlorates, where our DFT code's match a calculation with all the electrons."}, "notes": ["A Bader charge is not an oxidation state: in a salt it's usually smaller, and in an alloy it also counts how the atoms share the space.", "Our own script averages the atoms' charges, and gives any maximum of the density on a bond between two like atoms of a non-metal or metalloid to those atoms.", "The remaining notes are on the crystal's structure and ground state.", "The gap in r²SCAN+rVV10 is typically 20 to 30% too narrow, by our tests."], "caution": "The crystal's structure or ground state is in some doubt; see the notes after the results.", "structure": {"cell": {"a": 9.128, "c": 9.099}, "sites": [["Sr", "4a", 0, 0, 0], ["La", "8d", 0.3712, 0.25, 0.125], ["Se", "16e", 0.0751, 0.1743, 0.3056]], "relaxed_in": "r²SCAN+rVV10", "starting_structure": "a calculated one from the Materials Project"}, "values": {"mean_charges_e": {"Sr": 1.49, "La": 1.83, "Se": -1.29}, "mean_basin_volumes_Å3": {"Sr": 18.4, "La": 21.6, "Se": 32.0}}, "ground_state": {"method": "r²SCAN+rVV10", "program": "our DFT code", "energy_above_hull_meV_per_atom": 0, "magnetic_order": "none"}, "notes_on_the_results": {"notes": ["The remaining notes are on the crystal's structure and ground state.", "Learned potentials relaxed some other structures of this formula and put them higher, and DFT didn't calculate them, so one may still be lower."]}, "run_times": {"this_property": ["Our DFT code, r²SCAN+rVV10 single point with Bader charges (14 atoms, 5×5×5 k-mesh): 56 s on 4 vCPUs (AMD EPYC)."]}}